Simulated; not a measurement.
{"formula": "LiFeO2", "space_group": "Pna2_1", "property": "lattice thermal conductivity", "of": {"temperature_K": 600}, "method": {"name": "the phonons' Boltzmann equation with three-phonon, four-phonon and isotope scattering but none by spins, and wave-like tunnelling between branches, on forces from r²SCAN+U", "program": "The DFT code, phono3py 4.13 and FourPhonon 1.3, with our own scripts for the force constants", "known_error": "In our test of r²SCAN near 300 K on 44 crystals that are bonded in three dimensions, it lay typically 13% above single crystals' measured values and 50% above polycrystals', and one in ten was off by a factor of 2. None of those was a metal or a magnet, or held hydrogen."}, "notes": ["The crystal is taken as perfectly ordered, and any mixing of its elements on one kind of site, as in a solid solution, would usually lower the conductivity, and greatly if their masses differ widely.", "The conductivity is a mean over directions, for the perfect lattice as it is at 0 K, whether or not that survives to this temperature.", "The force constants were fitted to the forces in 86 randomly displaced supercells, with Born charges found by perturbation theory with PBEsol+U, on the crystal as relaxed in that, with a U of 3.5 eV on Fe.", "The forces are those of the antiferromagnetic state that was calculated, at 0 K. Heat that the spins carry is left out, and so is their scattering of phonons. That scattering would lower the lattice's part, above all where the spins are disordered. In our test at 300 K, MnF₂, MnO and MnTe, and NiO and Fe₂O₃ with a U, came out at 0.7 to 1.4 times their measured conductivities, but Cr₂O₃ at 3.4 times.", "The strongest bonds set the cubic forces' share, which says little of a loosely held atom.", "The carriers' medians are weighted by the heat that each mode carries, and that of the free path needn't be the product of the other two. These medians follow whichever modes still carry the heat, so more scattering can raise them.", "Branches are counted from the lowest at each wavevector.", "The phonons' mesh has 441 wavevectors, and a listed mode's share of the heat is that of all its equivalent wavevectors together. The modes nearest Γ also stand for the longer waves that the mesh misses, so their shares, and those of the lowest frequencies, depend on the mesh.", "Tunnelling between branches is in the conductivity, and is left out of the shares of the heat and of the medians.", "An element's sites are numbered in the order in which the structure lists them.", "The heat capacity and the diffusivity too are the vibrations' alone.", "Wavevectors q are in the reciprocal axes of the conventional cell.", "The remaining notes are on the crystal's structure and ground state.", "In our tests on oxides, the gap in r²SCAN with a U missed measured ones by 0.5 eV on average, and was about as often too wide as too narrow.", "r²SCAN+U can choose the wrong magnetic order, or give one to a crystal that really has none."], "caution": "The crystal's structure or ground state is in some doubt; see the notes after the results.", "structure": {"cell": {"a": 5.484, "b": 6.37, "c": 5.055}, "sites": [["Li", "4a", 0.0821, 0.1245, 0], ["Fe", "4a", 0.0854, 0.6262, 0.004], ["O", "4a", 0.0735, 0.6146, 0.3754], ["O", "4a", 0.0892, 0.1354, 0.3936]], "relaxed_in": "r²SCAN+U (U = 2.5 eV on Fe)", "starting_structure": "a calculated one from the Materials Cloud three-dimensional crystals database, as copied in the data set Massive Atomic Diversity"}, "values": {"conductivity_W_per_m_K": 8.0, "conductivity_by_axis_W_per_m_K": {"a": 7.8, "b": 7.5, "c": 8.7}, "isotopically_pure_conductivity_W_per_m_K": 8.0, "conductivity_in_100_nm_grains_W_per_m_K": 5.7, "conductivity_by_axis_within_one_100_nm_grain_W_per_m_K": {"a": 5.5, "b": 5.3, "c": 6.3}, "frequency_below_which_heat_is_carried_in_100_nm_grains_cm-1": {"50%": 90, "90%": 200}, "percent_of_heat_by_the_lowest_three_branches_in_100_nm_grains": 70, "lattice_thermal_diffusivity_mm2_per_s": 2.3, "isochoric_heat_capacity_MJ_per_m3_K": 3.45, "heat_carriers": {"median_free_path_nm": 33, "median_speed_km_per_s": 3.2, "median_lifetime_ps": 9.7, "percent_of_heat_capacity_that_carries_half_the_heat": 1.1}, "frequency_below_which_heat_is_carried_cm-1": {"50%": 76, "90%": 183}, "percent_of_heat_by_frequency_cm-1": {"0 to 50": 24, "50 to 75": 24, "75 to 100": 22, "100 to 125": 12, "125 to 150": 4, "150 to 175": 4, "175 to 200": 4, "200 to 225": 2, "over 225": 5}, "percent_of_heat_by_branch": {"1": 31, "2": 29, "3": 18, "4": 3, "5": 2, "6": 1, "7 to 48": 15}, "modes_that_carry_the_most_heat": [{"branch": 3, "at": "q = (0, 1/7, 1/9)", "equivalent_wavevectors": 4, "frequency_cm-1": 63, "speed_km_per_s": 5.7, "lifetime_ps": 14, "percent_of_heat": 2.0}, {"branch": 3, "at": "q = (1/7, 0, 0)", "equivalent_wavevectors": 2, "frequency_cm-1": 57, "speed_km_per_s": 6.3, "lifetime_ps": 17, "percent_of_heat": 2.0}, {"branch": 1, "at": "q = (0, 1/7, 0)", "equivalent_wavevectors": 2, "frequency_cm-1": 25, "speed_km_per_s": 3.4, "lifetime_ps": 64, "percent_of_heat": 1.8}, {"branch": 2, "at": "q = (1/7, 1/7, 1/9)", "equivalent_wavevectors": 8, "frequency_cm-1": 45, "speed_km_per_s": 3.4, "lifetime_ps": 20, "percent_of_heat": 1.8}, {"branch": 2, "at": "q = (1/7, 0, 0)", "equivalent_wavevectors": 2, "frequency_cm-1": 30, "speed_km_per_s": 3.4, "lifetime_ps": 54, "percent_of_heat": 1.8}, {"branch": 3, "at": "q = (1/7, 1/7, 1/9)", "equivalent_wavevectors": 8, "frequency_cm-1": 84, "speed_km_per_s": 5.6, "lifetime_ps": 7.1, "percent_of_heat": 1.8}, {"branch": 3, "at": "q = (0, 0, 1/9)", "equivalent_wavevectors": 2, "frequency_cm-1": 49, "speed_km_per_s": 6.4, "lifetime_ps": 17, "percent_of_heat": 1.7}, {"branch": 3, "at": "q = (1/7, 0, 1/9)", "equivalent_wavevectors": 4, "frequency_cm-1": 70, "speed_km_per_s": 5.9, "lifetime_ps": 10, "percent_of_heat": 1.6}], "heat_capacity_weighted_anharmonic_linewidth_percent_of_frequency": 3.5, "that_linewidth_without_four_phonon_scattering_percent": 1.5, "cubic_forces_at_classical_thermal_displacements_percent_of_harmonic": 28, "four_phonon_percent_of_heat_carrying_phonons_scattering": 11, "tunnelling_percent_of_conductivity": 4}, "ground_state": {"method": "r²SCAN+U", "program": "dft", "energy_above_hull_meV_per_atom": 12, "magnetic_order": "antiferromagnetic"}, "notes_on_the_results": {"notes": ["The conductivity would be 12% higher without four-phonon scattering, and unchanged in the relaxation-time approximation.", "Our own correction for the longest sound waves, which phono3py's mesh samples poorly, gives 12% of the conductivity.", "The grains' walls are taken to scatter every phonon. The conductivity in grains includes 0.35 W/(m K) of tunnelling, which was calculated again with the walls' scattering added to the modes' widths. The values by axis within one grain include tunnelling.", "Tunnelling isn't calculated again for the mean values without four-phonon scattering and with one isotope of each element, but is held at 0.35 W/(m K).", "By the fitted force constants, the lowest optical mode at Γ is 131 cm⁻¹, moving the atoms mostly along a, with 75% of its kinetic energy on Fe and 23% on O (20% on O2); and the lowest mode of the waves that double the cell, at q = (0, 1/2, 0), is 88 cm⁻¹, with 66% of its kinetic energy on Fe and 29% on O (15% on O2 and 14% on O1). A mode can be low because its atoms are heavy, so these shares needn't show which atom is held most loosely.", "A separate calculation of its harmonic spectrum, by frozen waves, found no imaginary mode at its own wavevectors.", "The remaining notes are on the crystal's structure and ground state.", "The crystal lies 12 meV per atom above another structure of this formula, one from the Materials Project in space group I4_1/amd."]}, "run_times": {"this_property": ["Drawing of randomly displaced supercells: 2 s on 4 vCPUs (Intel Xeon).", "r²SCAN+U single point, 90 runs (spin-polarised): from 9 s (48 atoms, 6 k-points) to 34 s (80 atoms, 8 k-points) on 16 vCPUs (AMD EPYC), summing to 24 min.", "PBEsol+U single point (16 atoms, 54 k-points, spin-polarised): 14 s on 4 vCPUs (AMD EPYC).", "PBEsol+U single point (16 atoms, 240 k-points, spin-polarised): 13 s on 16 vCPUs (AMD EPYC).", "PBEsol+U relaxation (16 atoms, 54 k-points, spin-polarised, 5 steps): 11 s on 16 vCPUs (AMD EPYC).", "PBEsol+U single point with band energies, 3 runs (16 atoms, 240 k-points, spin-polarised): from 14 s (bands at 15 k-points) to 20 s (bands at 36 k-points) on 16 vCPUs (AMD EPYC), summing to 52 s.", "PBEsol+U DFPT permittivity and Born charges with their ground state (16 atoms, 96 k-points, further k-points of its own for the field's response, spin-polarised): 37 s on 16 vCPUs (AMD EPYC).", "phono3py and FourPhonon, phonon Boltzmann transport with three-phonon scattering and randomly sampled four-phonon processes, after a fit of force constants to given forces (16 atoms, 441 three-phonon q-points): 3.2 min on 16 vCPUs (AMD EPYC).", "Together these used 7.9 vCPU-hours."]}}